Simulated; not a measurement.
{"series": "Br_S in monolayer WS₂", "what_changes": "the biaxial strain", "about": "These values are gathered from the members' own records, and the series may have further members that aren't given here. A pair of members is compared in the methods that have both. The methods disagree on it if two put it in opposite orders, each by more than any stated margin, and it's otherwise too close to tell if one is within that margin. Signs are counted likewise. A percentage is null where the mean size is within the margin. Agreement between methods doesn't show that they're right.", "quantities": [{"quantity": "the neutral defect's formation energy, with every element from its own phase, in eV", "methods_and_checks": ["Plane-wave DFT, of single defects or pairs in free-standing monolayers, in cells of 72 to 252 sites at Γ, with no spin–orbit coupling. Each charge's lowest shape and spin was searched for, and charged cells are corrected to a lone defect. HSE06, r²SCAN+rVV10 and rev-vdW-DF2 are relaxed on their own lattices. The screened hybrid, whose exact exchange follows the sheet's screening, is a single point on HSE06's structure. X_Y is X on a site of Y, v a vacancy, ad an adatom and i an interstitial. The levels missed their lab check, by about 15% of the gap against 12 that were measured on substrates, and ordered those no better than chance. HSE06's type of doping was right in 24 of 26 cases. No formation energy was checked against a measurement."], "members": [{"member": "-2%", "HSE06": 2.36, "r²SCAN+rVV10": 2.3, "rev-vdW-DF2": 2.28}, {"member": "0%", "HSE06": 2.28, "r²SCAN+rVV10": 2.24, "rev-vdW-DF2": 2.25}, {"member": "+2%", "note": "The defect overlaps its images, so this value depends on the cell's size. In r²SCAN+rVV10 it moves by +0.16 eV from Γ to the zone's boundary. In r²SCAN+rVV10 and rev-vdW-DF2 a carrier spreads over the cell, unlike in HSE06.", "HSE06": 2.14, "r²SCAN+rVV10": 2.09, "rev-vdW-DF2": 2.12}, {"member": "+4%", "note": "A carrier spreads over the cell, so this value depends on the cell's size. In r²SCAN+rVV10 it moves by +0.26 eV from Γ to the zone's boundary.", "HSE06": 1.86, "r²SCAN+rVV10": 1.76, "rev-vdW-DF2": 1.81}], "agreement": {"margin": 0.1, "all methods": {"on_each_member's_sign": {"agree": 4, "disagree": 0}, "on_each_pair's_order": {"agree": 5, "disagree": 0, "too_close_to_tell": 1}}, "r²SCAN+rVV10 against HSE06": {"on_each_member's_sign": {"agree": 4, "disagree": 0}, "on_each_pair's_order": {"agree": 5, "disagree": 0, "too_close_to_tell": 1}, "mean_difference": -0.0625, "mean_absolute_difference_as_percent_of_the_mean_size": 2.9, "mean_absolute_difference_in_changes_between_members_as_percent_of_their_mean_size": 11.6}, "rev-vdW-DF2 against HSE06": {"on_each_member's_sign": {"agree": 4, "disagree": 0}, "on_each_pair's_order": {"agree": 5, "disagree": 0, "too_close_to_tell": 1}, "mean_difference": -0.045, "mean_absolute_difference_as_percent_of_the_mean_size": 2.1, "mean_absolute_difference_in_changes_between_members_as_percent_of_their_mean_size": 12.2}}}, {"quantity": "the (+1/0) level, in eV above the middle of each method's own gap", "methods_and_checks": ["Plane-wave DFT, of single defects or pairs in free-standing monolayers, in cells of 72 to 252 sites at Γ, with no spin–orbit coupling. Each charge's lowest shape and spin was searched for, and charged cells are corrected to a lone defect. HSE06, r²SCAN+rVV10 and rev-vdW-DF2 are relaxed on their own lattices. The screened hybrid, whose exact exchange follows the sheet's screening, is a single point on HSE06's structure. X_Y is X on a site of Y, v a vacancy, ad an adatom and i an interstitial. The levels missed their lab check, by about 15% of the gap against 12 that were measured on substrates, and ordered those no better than chance. HSE06's type of doping was right in 24 of 26 cases. No formation energy was checked against a measurement."], "members": [{"member": "-2%", "note": "HSE06's gap is 2.55 eV.", "HSE06": 0.2, "screened hybrid": 0.19, "r²SCAN+rVV10": 0.19, "rev-vdW-DF2": 0.19}, {"member": "0%", "note": "HSE06's gap is 2.36 eV.", "HSE06": 0.3, "screened hybrid": 0.29, "r²SCAN+rVV10": 0.29, "rev-vdW-DF2": 0.25}, {"member": "+2%", "note": "HSE06's gap is 1.87 eV. The defect overlaps its images, so this value depends on the cell's size. In r²SCAN+rVV10 it moves by +0.16 eV from Γ to the zone's boundary. In r²SCAN+rVV10, rev-vdW-DF2 and r²SCAN+rVV10 with spin–orbit coupling a carrier spreads over the cell, unlike in HSE06.", "HSE06": 0.33, "screened hybrid": 0.32, "r²SCAN+rVV10": 0.27, "rev-vdW-DF2": 0.28}, {"member": "+4%", "note": "HSE06's gap is 1.38 eV. A carrier spreads over the cell, so this is a shallow, band-like level whose depth is mostly set by the cell's size, above all in the screened hybrid. In r²SCAN+rVV10 it moves by +0.26 eV from Γ to the zone's boundary.", "HSE06": 0.19, "screened hybrid": 0.18, "r²SCAN+rVV10": 0.08, "rev-vdW-DF2": 0.09}], "agreement": {"margin": 0.1, "all methods": {"on_each_member's_sign": {"agree": 3, "disagree": 0, "too_close_to_tell": 1}, "on_each_pair's_order": {"agree": 2, "disagree": 0, "too_close_to_tell": 4}}, "screened hybrid against HSE06": {"on_each_member's_sign": {"agree": 4, "disagree": 0}, "on_each_pair's_order": {"agree": 3, "disagree": 0, "too_close_to_tell": 3}, "mean_difference": -0.01, "mean_absolute_difference_as_percent_of_the_mean_size": 3.9, "mean_absolute_difference_in_changes_between_members_as_percent_of_their_mean_size": null}, "r²SCAN+rVV10 against HSE06": {"on_each_member's_sign": {"agree": 3, "disagree": 0, "too_close_to_tell": 1}, "on_each_pair's_order": {"agree": 2, "disagree": 0, "too_close_to_tell": 4}, "mean_difference": -0.0475, "mean_absolute_difference_as_percent_of_the_mean_size": 18.6, "mean_absolute_difference_in_changes_between_members_as_percent_of_their_mean_size": null}, "rev-vdW-DF2 against HSE06": {"on_each_member's_sign": {"agree": 3, "disagree": 0, "too_close_to_tell": 1}, "on_each_pair's_order": {"agree": 2, "disagree": 0, "too_close_to_tell": 4}, "mean_difference": -0.0525, "mean_absolute_difference_as_percent_of_the_mean_size": 20.6, "mean_absolute_difference_in_changes_between_members_as_percent_of_their_mean_size": null}}}, {"quantity": "the (0/-1) level, in eV above the middle of each method's own gap", "methods_and_checks": ["Plane-wave DFT, of single defects or pairs in free-standing monolayers, in cells of 72 to 252 sites at Γ, with no spin–orbit coupling. Each charge's lowest shape and spin was searched for, and charged cells are corrected to a lone defect. HSE06, r²SCAN+rVV10 and rev-vdW-DF2 are relaxed on their own lattices. The screened hybrid, whose exact exchange follows the sheet's screening, is a single point on HSE06's structure. X_Y is X on a site of Y, v a vacancy, ad an adatom and i an interstitial. The levels missed their lab check, by about 15% of the gap against 12 that were measured on substrates, and ordered those no better than chance. HSE06's type of doping was right in 24 of 26 cases. No formation energy was checked against a measurement."], "members": [{"member": "-2%", "note": "HSE06's gap is 2.55 eV.", "HSE06": 1.0, "screened hybrid": 0.95, "r²SCAN+rVV10": 0.92, "rev-vdW-DF2": 0.81}, {"member": "0%", "note": "HSE06's gap is 2.36 eV.", "HSE06": 1.23, "screened hybrid": 1.2, "r²SCAN+rVV10": 1.15, "rev-vdW-DF2": 0.95}, {"member": "+2%", "note": "No such level was found in or near the gap."}, {"member": "+4%", "note": "No such level was found in or near the gap."}], "agreement": {"margin": 0.1, "all methods": {"on_each_member's_sign": {"agree": 2, "disagree": 0}, "on_each_pair's_order": {"agree": 1, "disagree": 0}}, "screened hybrid against HSE06": {"on_each_member's_sign": {"agree": 2, "disagree": 0}, "on_each_pair's_order": {"agree": 1, "disagree": 0}, "mean_difference": -0.04, "mean_absolute_difference_as_percent_of_the_mean_size": 3.6, "mean_absolute_difference_in_changes_between_members_as_percent_of_their_mean_size": 8.7}, "r²SCAN+rVV10 against HSE06": {"on_each_member's_sign": {"agree": 2, "disagree": 0}, "on_each_pair's_order": {"agree": 1, "disagree": 0}, "mean_difference": -0.08, "mean_absolute_difference_as_percent_of_the_mean_size": 7.2, "mean_absolute_difference_in_changes_between_members_as_percent_of_their_mean_size": 0.0}, "rev-vdW-DF2 against HSE06": {"on_each_member's_sign": {"agree": 2, "disagree": 0}, "on_each_pair's_order": {"agree": 1, "disagree": 0}, "mean_difference": -0.235, "mean_absolute_difference_as_percent_of_the_mean_size": 21.1, "mean_absolute_difference_in_changes_between_members_as_percent_of_their_mean_size": 39.1}}}]}